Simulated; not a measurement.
{"material": "amorphous Pr₀.₇La₀.₃O₀.₉₁N₀.₃₉ on GaN", "family": "amorphous insulators on GaN and silicon carbide", "design": {"channel": "GaN", "host": "Pr", "guest": "La", "share": 0.3, "nitrogen": 0.3}, "what": "one periodic stack of amorphous Pr₀.₇La₀.₃O₀.₉₁N₀.₃₉ and GaN(0001), with two interfaces", "formula": "Ga120La13Pr30H18N139O45", "method": "Quenched from the melt with the learned potential PET-MAD, and partly relaxed in r²SCAN (our DFT code) with the channel's inner planes held. The barriers use this stack's line-up, HSE06 edges for the channel, and dielectric-dependent PBE0 edges for the vibrating glass. The channel is two mirrored halves, whose backs are capped with hydrogen and face each other across a gap.", "check_against_measurements": {"summary": "Barriers for holes were compared with 18 photoemission values from three groups, mostly of simple oxides on GaN. A change of insulator within one group's values was 0.63 eV off, against 1.03 eV for predicting no change, but among the metal oxides alone it was hardly better than predicting no change. Barriers for electrons failed the same check (1.6 eV off, no better than no change), and oxynitrides, the interface's own dipole and the other properties are unchecked.", "properties": {"barrier for holes": {"bar": "missed, with an error in a change of 0.63 eV, where 0.5 was allowed and predicting no change gives 1.03", "least_change_taken_as_resolved": "0.65 eV"}}, "failed": {"barrier for electrons": "an error in a change of 1.63 eV, against a bar of 0.50 and 1.60 for predicting no change"}}, "known_limit": "Against 12 measured cases on GaN and SiC, ten of this method's conduction edges were within about 0.8 eV, as often high as low. MgO's was about 3 eV too low, and that of an oxide of Al and Ti 1.5 eV too high. So a change in the barrier for electrons between insulators was no better than predicting none. Where our DFT code holds a lanthanide's 4f shell in the core, it uses pslibrary's PAW files with an added f projector. That projector was set by agreement with VASP, so a repeat in VASP isn't wholly independent.", "caveats": ["The learned potential treated Pr as La. DFT has Pr with its 4f shell in the core, so the edges leave out any 4f levels.", "By our own rule, a cell is partly crystallised if its cations' strongest Bragg peak is over half a perfect crystal's. Glassy ones have 0.15 to 0.4 of it, and some lie between.", "The hybrid's gaps of these glasses can miss those of real films by about 2 eV either way. Silica's is 9.9 eV against a measured 8.9 (Afanas'ev and Stesmans, 2000), and MgO's barriers on GaN are 2.3 eV for holes and 0.1 for electrons, against a measured 1.2 and 2.8 (Supardan and colleagues, 2019)."], "quench_ps": 13.8, "partly_crystallised": false, "strongest_bragg_peak_of_the_cations": 0.451, "barriers_ev": {"electrons": -0.023, "holes": -0.301}, "r2scan_gap_at_one_k_point_ev": 1.352, "largest_force_left_ev_angstrom": 0.162, "structure_from_learned_potential": {"lattice_angstrom": [[9.567, 5.524, 0.0], [-9.567, 5.524, 0.0], [0.0, 0.0, 50.048]], "sites_fractional": [["Ga", 0.9952, 0.4929, 0.5598], ["Ga", 0.1619, 0.8199, 0.5618], ["Ga", 0.0057, 0.9974, 0.5608], ["Ga", 0.1677, 0.3354, 0.5625], ["Ga", 0.346, 0.6704, 0.5621], ["Ga", 0.3349, 0.1632, 0.5607], ["Ga", 0.5186, 0.5003, 0.5596], ["Ga", 0.6782, 0.8374, 0.5627], ["Ga", 0.5007, 0.0051, 0.5529], ["Ga", 0.6652, 0.3545, 0.5573], ["Ga", 0.8186, 0.6492, 0.56], ["Ga", 0.8261, 0.1646, 0.5643], ["N", 0.1711, 0.658, 0.5485], ["N", 0.326, 0.9917, 0.5477], ["N", 0.1699, 0.1685, 0.5486], ["N", 0.3434, 0.501, 0.55], ["N", 0.5089, 0.8401, 0.5483], ["N", 0.4914, 0.3271, 0.545], ["N", 0.6683, 0.6735, 0.5458], ["N", 0.8398, 0.0059, 0.5488], ["N", 0.6662, 0.178, 0.5482], ["N", 0.8406, 0.5011, 0.5445], ["N", 0.9946, 0.8224, 0.5493], ["N", 0.997, 0.3265, 0.5489], ["Ga", 0.1671, 0.6652, 0.5093], ["Ga", 0.3301, 0.9991, 0.508], ["Ga", 0.1669, 0.1676, 0.5093], ["Ga", 0.3346, 0.4995, 0.5098], ["Ga", 0.5013, 0.8316, 0.5084], ["Ga", 0.4983, 0.3326, 0.5072], ["Ga", 0.667, 0.6679, 0.5079], ["Ga", 0.8343, 0.001, 0.5097], ["Ga", 0.6699, 0.1705, 0.5081], ["Ga", 0.8352, 0.5011, 0.5069], ["Ga", 0.9987, 0.8315, 0.5094], ["Ga", 0.9996, 0.3318, 0.5096], ["N", 0.0, 0.5, 0.4959], ["N", 0.1667, 0.8333, 0.4959], ["N", 0.0, 0.0, 0.4959], ["N", 0.1667, 0.3333, 0.4959], ["N", 0.3333, 0.6667, 0.4959], ["N", 0.3333, 0.1667, 0.4959], ["N", 0.5, 0.5, 0.4959], ["N", 0.6667, 0.8333, 0.4959], ["N", 0.5, 0.0, 0.4959], ["N", 0.6667, 0.3333, 0.4959], ["N", 0.8333, 0.6667, 0.4959], ["N", 0.8333, 0.1667, 0.4959], ["Ga", 0.0, 0.5, 0.4568], ["Ga", 0.1667, 0.8333, 0.4568], ["Ga", 0.0, 0.0, 0.4568], ["Ga", 0.1667, 0.3333, 0.4568], ["Ga", 0.3333, 0.6667, 0.4568], ["Ga", 0.3333, 0.1667, 0.4568], ["Ga", 0.5, 0.5, 0.4568], ["Ga", 0.6667, 0.8333, 0.4568], ["Ga", 0.5, 0.0, 0.4568], ["Ga", 0.6667, 0.3333, 0.4568], ["Ga", 0.8333, 0.6667, 0.4568], ["Ga", 0.8333, 0.1667, 0.4568], ["N", 0.1667, 0.6667, 0.444], ["N", 0.3333, 1.0, 0.444], ["N", 0.1667, 0.1667, 0.444], ["N", 0.3333, 0.5, 0.444], ["N", 0.5, 0.8333, 0.444], ["N", 0.5, 0.3333, 0.444], ["N", 0.6667, 0.6667, 0.444], ["N", 0.8333, 1.0, 0.444], ["N", 0.6667, 0.1667, 0.444], ["N", 0.8333, 0.5, 0.444], ["N", 0.0, 0.8333, 0.444], ["N", 1.0, 0.3333, 0.444], ["Ga", 0.1667, 0.6667, 0.4049], ["Ga", 0.3333, 1.0, 0.4049], ["Ga", 0.1667, 0.1667, 0.4049], ["Ga", 0.3333, 0.5, 0.4049], ["Ga", 0.5, 0.8333, 0.4049], ["Ga", 0.5, 0.3333, 0.4049], ["Ga", 0.6667, 0.6667, 0.4049], ["Ga", 0.8333, 1.0, 0.4049], ["Ga", 0.6667, 0.1667, 0.4049], ["Ga", 0.8333, 0.5, 0.4049], ["Ga", 0.0, 0.8333, 0.4049], ["Ga", 1.0, 0.3333, 0.4049], ["N", 0.0, 0.5, 0.3921], ["N", 0.1667, 0.8333, 0.3921], ["N", 0.0, 0.0, 0.3921], ["N", 0.1667, 0.3333, 0.3921], ["N", 0.3333, 0.6667, 0.3921], ["N", 0.3333, 0.1667, 0.3921], ["N", 0.5, 0.5, 0.3921], ["N", 0.6667, 0.8333, 0.3921], ["N", 0.5, 0.0, 0.3921], ["N", 0.6667, 0.3333, 0.3921], ["N", 0.8333, 0.6667, 0.3921], ["N", 0.8333, 0.1667, 0.3921], ["Ga", 0.0, 0.5, 0.353], ["Ga", 0.1667, 0.8333, 0.353], ["Ga", 0.0, 0.0, 0.353], ["Ga", 0.1667, 0.3333, 0.353], ["Ga", 0.3333, 0.6667, 0.353], ["Ga", 0.3333, 0.1667, 0.353], ["Ga", 0.5, 0.5, 0.353], ["Ga", 0.6667, 0.8333, 0.353], ["Ga", 0.5, 0.0, 0.353], ["Ga", 0.6667, 0.3333, 0.353], ["Ga", 0.8333, 0.6667, 0.353], ["Ga", 0.8333, 0.1667, 0.353], ["N", 0.1667, 0.6667, 0.3402], ["N", 0.3333, 1.0, 0.3402], ["N", 0.1667, 0.1667, 0.3402], ["N", 0.3333, 0.5, 0.3402], ["N", 0.5, 0.8333, 0.3402], ["N", 0.5, 0.3333, 0.3402], ["N", 0.6667, 0.6667, 0.3402], ["N", 0.8333, 1.0, 0.3402], ["N", 0.6667, 0.1667, 0.3402], ["N", 0.8333, 0.5, 0.3402], ["N", 0.0, 0.8333, 0.3402], ["N", 1.0, 0.3333, 0.3402], ["H", 0.3333, 1.0, 0.3199], ["H", 0.1667, 0.1667, 0.3199], ["H", 0.3333, 0.5, 0.3199], ["H", 0.5, 0.8333, 0.3199], ["H", 0.6667, 0.6667, 0.3199], ["H", 0.6667, 0.1667, 0.3199], ["H", 0.8333, 0.5, 0.3199], ["H", 0.0, 0.8333, 0.3199], ["H", 1.0, 0.3333, 0.3199], ["Ga", 0.9768, 0.483, 0.0003], ["Ga", 0.1733, 0.8272, 0.9994], ["Ga", 0.9933, 0.9764, 0.9996], ["Ga", 0.1602, 0.3216, 0.9995], ["Ga", 0.327, 0.6571, 0.001], ["Ga", 0.3518, 0.1645, 0.9942], ["Ga", 0.512, 0.5042, 0.9959], ["Ga", 0.6639, 0.8484, 0.0003], ["Ga", 0.5193, 0.0009, 0.0021], ["Ga", 0.6919, 0.3469, 0.0007], ["Ga", 0.846, 0.6922, 0.9998], ["Ga", 0.8146, 0.1449, 0.9998], ["N", 0.156, 0.651, 0.0118], ["N", 0.3439, 0.9967, 0.011], ["N", 0.1697, 0.1552, 0.0088], ["N", 0.3339, 0.49, 0.011], ["N", 0.4906, 0.823, 0.0151], ["N", 0.5112, 0.3358, 0.01], ["N", 0.6685, 0.677, 0.0112], ["N", 0.8409, 0.9973, 0.014], ["N", 0.6713, 0.174, 0.0149], ["N", 0.8363, 0.5192, 0.0152], ["N", 0.0178, 0.8342, 0.0161], ["N", 0.9895, 0.3206, 0.0115], ["Ga", 0.1646, 0.6651, 0.0514], ["Ga", 0.3341, 0.9999, 0.0508], ["Ga", 0.1673, 0.1636, 0.0502], ["Ga", 0.3343, 0.4986, 0.0509], ["Ga", 0.4988, 0.8317, 0.0531], ["Ga", 0.5012, 0.3336, 0.0503], ["Ga", 0.6666, 0.6675, 0.0509], ["Ga", 0.8348, 0.9998, 0.0525], ["Ga", 0.6674, 0.1681, 0.0531], ["Ga", 0.834, 0.5031, 0.053], ["Ga", 0.0017, 0.8329, 0.0533], ["Ga", 0.9986, 0.3316, 0.0514], ["N", 0.0, 0.5, 0.0647], ["N", 0.1667, 0.8333, 0.0647], ["N", 0.0, 0.0, 0.0647], ["N", 0.1667, 0.3333, 0.0647], ["N", 0.3333, 0.6667, 0.0647], ["N", 0.3333, 0.1667, 0.0647], ["N", 0.5, 0.5, 0.0647], ["N", 0.6667, 0.8333, 0.0647], ["N", 0.5, 0.0, 0.0647], ["N", 0.6667, 0.3333, 0.0647], ["N", 0.8333, 0.6667, 0.0647], ["N", 0.8333, 0.1667, 0.0647], ["Ga", 0.0, 0.5, 0.1038], ["Ga", 0.1667, 0.8333, 0.1038], ["Ga", 0.0, 0.0, 0.1038], ["Ga", 0.1667, 0.3333, 0.1038], ["Ga", 0.3333, 0.6667, 0.1038], ["Ga", 0.3333, 0.1667, 0.1038], ["Ga", 0.5, 0.5, 0.1038], ["Ga", 0.6667, 0.8333, 0.1038], ["Ga", 0.5, 0.0, 0.1038], ["Ga", 0.6667, 0.3333, 0.1038], ["Ga", 0.8333, 0.6667, 0.1038], ["Ga", 0.8333, 0.1667, 0.1038], ["N", 0.1667, 0.6667, 0.1166], ["N", 0.3333, 1.0, 0.1166], ["N", 0.1667, 0.1667, 0.1166], ["N", 0.3333, 0.5, 0.1166], ["N", 0.5, 0.8333, 0.1166], ["N", 0.5, 0.3333, 0.1166], ["N", 0.6667, 0.6667, 0.1166], ["N", 0.8333, 1.0, 0.1166], ["N", 0.6667, 0.1667, 0.1166], ["N", 0.8333, 0.5, 0.1166], ["N", 0.0, 0.8333, 0.1166], ["N", 1.0, 0.3333, 0.1166], ["Ga", 0.1667, 0.6667, 0.1557], ["Ga", 0.3333, 1.0, 0.1557], ["Ga", 0.1667, 0.1667, 0.1557], ["Ga", 0.3333, 0.5, 0.1557], ["Ga", 0.5, 0.8333, 0.1557], ["Ga", 0.5, 0.3333, 0.1557], ["Ga", 0.6667, 0.6667, 0.1557], ["Ga", 0.8333, 1.0, 0.1557], ["Ga", 0.6667, 0.1667, 0.1557], ["Ga", 0.8333, 0.5, 0.1557], ["Ga", 0.0, 0.8333, 0.1557], ["Ga", 1.0, 0.3333, 0.1557], ["N", 0.0, 0.5, 0.1685], ["N", 0.1667, 0.8333, 0.1685], ["N", 0.0, 0.0, 0.1685], ["N", 0.1667, 0.3333, 0.1685], ["N", 0.3333, 0.6667, 0.1685], ["N", 0.3333, 0.1667, 0.1685], ["N", 0.5, 0.5, 0.1685], ["N", 0.6667, 0.8333, 0.1685], ["N", 0.5, 0.0, 0.1685], ["N", 0.6667, 0.3333, 0.1685], ["N", 0.8333, 0.6667, 0.1685], ["N", 0.8333, 0.1667, 0.1685], ["Ga", 0.0, 0.5, 0.2076], ["Ga", 0.1667, 0.8333, 0.2076], ["Ga", 0.0, 0.0, 0.2076], ["Ga", 0.1667, 0.3333, 0.2076], ["Ga", 0.3333, 0.6667, 0.2076], ["Ga", 0.3333, 0.1667, 0.2076], ["Ga", 0.5, 0.5, 0.2076], ["Ga", 0.6667, 0.8333, 0.2076], ["Ga", 0.5, 0.0, 0.2076], ["Ga", 0.6667, 0.3333, 0.2076], ["Ga", 0.8333, 0.6667, 0.2076], ["Ga", 0.8333, 0.1667, 0.2076], ["N", 0.1667, 0.6667, 0.2204], ["N", 0.3333, 1.0, 0.2204], ["N", 0.1667, 0.1667, 0.2204], ["N", 0.3333, 0.5, 0.2204], ["N", 0.5, 0.8333, 0.2204], ["N", 0.5, 0.3333, 0.2204], ["N", 0.6667, 0.6667, 0.2204], ["N", 0.8333, 1.0, 0.2204], ["N", 0.6667, 0.1667, 0.2204], ["N", 0.8333, 0.5, 0.2204], ["N", 0.0, 0.8333, 0.2204], ["N", 1.0, 0.3333, 0.2204], ["H", 0.3333, 1.0, 0.2407], ["H", 0.1667, 0.1667, 0.2407], ["H", 0.3333, 0.5, 0.2407], ["H", 0.5, 0.8333, 0.2407], ["H", 0.6667, 0.6667, 0.2407], ["H", 0.6667, 0.1667, 0.2407], ["H", 0.8333, 0.5, 0.2407], ["H", 0.0, 0.8333, 0.2407], ["H", 1.0, 0.3333, 0.2407], ["O", 0.4884, 0.7325, 0.9198], ["Pr", 0.1612, 0.5919, 0.619], ["O", 0.6682, 0.7531, 0.7337], ["N", 0.4573, 0.5545, 0.8601], ["O", 0.9038, 0.7615, 0.7674], ["O", 0.7368, 0.7851, 0.8901], ["Pr", 0.6653, 0.5493, 0.8759], ["Pr", 0.357, 0.8636, 0.8082], ["La", 0.1276, 0.85, 0.7464], ["O", 0.172, 0.3571, 0.5996], ["Pr", 0.8743, 0.7477, 0.8142], ["Pr", 0.7794, 0.8142, 0.6887], ["Pr", 0.5388, 0.8008, 0.8761], ["O", 0.3438, 0.8335, 0.8575], ["O", 0.38, 0.281, 0.699], ["N", 0.6961, 0.8176, 0.8282], ["O", 0.0182, 0.8551, 0.852], ["N", 0.7453, 0.0401, 0.7706], ["O", 0.1628, 0.0942, 0.7484], ["O", 0.951, 0.4739, 0.5964], ["O", 0.9622, 0.0406, 0.9221], ["La", 0.1405, 0.1141, 0.6993], ["O", 0.4608, 0.4197, 0.7497], ["Pr", 0.7167, 0.5603, 0.7493], ["N", 0.5441, 0.5214, 0.9578], ["O", 0.1927, 0.9016, 0.9026], ["N", 0.5367, 0.0874, 0.6545], ["Pr", 0.3385, 0.5042, 0.9397], ["Pr", 0.6784, 0.6472, 0.6234], ["Pr", 0.2207, 0.3023, 0.7692], ["Pr", 0.7443, 0.1302, 0.6796], ["N", 0.7905, 0.4695, 0.8399], ["Pr", 0.4971, 0.6093, 0.8124], ["N", 0.8272, 0.4042, 0.9675], ["O", 0.9609, 0.453, 0.9094], ["O", 0.0451, 0.0036, 0.5969], ["N", 0.6567, 0.9908, 0.9728], ["Pr", 0.4092, 0.0735, 0.8804], ["Pr", 0.8132, 0.0498, 0.8165], ["La", 0.89, 0.9559, 0.7522], ["La", 0.4435, 0.1631, 0.7402], ["N", 0.7658, 0.1418, 0.6012], ["N", 0.6723, 0.4963, 0.5858], ["O", 0.1652, 0.3557, 0.9075], ["N", 0.6994, 0.9262, 0.6563], ["O", 0.1357, 0.3207, 0.9626], ["O", 0.7781, 0.5905, 0.9194], ["Pr", 0.4386, 0.5147, 0.7113], ["Pr", 0.5639, 0.3136, 0.6739], ["O", 0.8156, 0.3808, 0.6613], ["O", 0.2121, 0.3974, 0.7258], ["La", 0.7207, 0.7591, 0.9381], ["O", 0.5931, 0.3145, 0.8918], ["O", 0.3744, 0.1712, 0.5964], ["O", 0.5075, 0.4283, 0.6437], ["Pr", 0.9701, 0.6092, 0.9416], ["Pr", 0.1476, 0.9991, 0.9419], ["La", 0.3698, 0.8861, 0.6834], ["Pr", 0.4369, 0.8896, 0.943], ["O", 0.1214, 0.1073, 0.652], ["O", 0.2778, 0.9902, 0.708], ["O", 0.3821, 0.7151, 0.7145], ["O", 0.8805, 0.157, 0.8612], ["Pr", 0.7413, 0.3251, 0.6166], ["N", 0.3656, 0.9571, 0.7638], ["Pr", 0.1874, 0.5726, 0.7458], ["Pr", 0.5868, 0.3278, 0.8102], ["O", 0.179, 0.8205, 0.9614], ["O", 0.0207, 0.613, 0.7272], ["N", 0.0401, 0.3764, 0.7749], ["N", 0.3799, 0.1541, 0.9561], ["O", 0.5374, 0.0015, 0.901], ["Pr", 0.9657, 0.2459, 0.9334], ["O", 0.6592, 0.5573, 0.7961], ["O", 0.1631, 0.7876, 0.5977], ["O", 0.0779, 0.4884, 0.8521], ["La", 0.2917, 0.2731, 0.6226], ["N", 0.8827, 0.7504, 0.65], ["Pr", 0.2028, 0.0692, 0.8226], ["La", 0.9473, 0.6184, 0.6814], ["O", 0.8894, 0.0752, 0.7105], ["O", 0.4329, 0.1034, 0.831], ["La", 0.1138, 0.8933, 0.6317], ["O", 0.326, 0.6706, 0.9642], ["La", 0.8267, 0.2472, 0.7496], ["Pr", 0.8927, 0.0358, 0.6222], ["O", 0.3512, 0.3087, 0.8071], ["O", 0.1868, 0.154, 0.8614], ["La", 0.9482, 0.9886, 0.878], ["O", 0.9818, 0.8672, 0.7103], ["N", 0.168, 0.7316, 0.6568], ["O", 0.9922, 0.0193, 0.8004], ["O", 0.3732, 0.6972, 0.5989], ["La", 0.5501, 0.922, 0.6192], ["Pr", 0.9997, 0.5019, 0.8111], ["Pr", 0.5982, 0.3506, 0.9412], ["O", 0.603, 0.1004, 0.7181], ["La", 0.2152, 0.3804, 0.8647], ["O", 0.676, 0.3259, 0.7661], ["Pr", 0.1164, 0.7246, 0.8673], ["Pr", 0.5323, 0.8768, 0.7482], ["N", 0.1181, 0.746, 0.8093], ["Pr", 0.8288, 0.3347, 0.8741], ["N", 0.6982, 0.8373, 0.5998], ["O", 0.3848, 0.6908, 0.7811], ["O", 0.6883, 0.5381, 0.7001], ["N", 0.913, 0.8311, 0.9678]]}, "structure_after_r2scan": {"lattice_angstrom": [[9.567, 5.524, 0.0], [-9.567, 5.524, 0.0], [0.0, 0.0, 50.048]], "sites_fractional": [["Ga", 0.9899, 0.4911, 0.5605], ["Ga", 0.1587, 0.8213, 0.5622], ["Ga", 0.0053, 0.0004, 0.5616], ["Ga", 0.1656, 0.3381, 0.5625], ["Ga", 0.3423, 0.6714, 0.5624], ["Ga", 0.3355, 0.1653, 0.5607], ["Ga", 0.516, 0.4998, 0.5595], ["Ga", 0.6746, 0.8363, 0.5635], ["Ga", 0.4999, 0.0054, 0.5534], ["Ga", 0.6644, 0.3545, 0.5571], ["Ga", 0.818, 0.6499, 0.5599], ["Ga", 0.8227, 0.165, 0.5647], ["N", 0.1669, 0.6584, 0.5491], ["N", 0.3248, 0.992, 0.5481], ["N", 0.1698, 0.1707, 0.5488], ["N", 0.3418, 0.5029, 0.55], ["N", 0.5065, 0.8397, 0.5483], ["N", 0.4913, 0.3284, 0.5446], ["N", 0.667, 0.6733, 0.5461], ["N", 0.8374, 0.0056, 0.5494], ["N", 0.6649, 0.1784, 0.5481], ["N", 0.8389, 0.5022, 0.5443], ["N", 0.9932, 0.8253, 0.5494], ["N", 0.9944, 0.3268, 0.549], ["Ga", 0.1664, 0.665, 0.5097], ["Ga", 0.33, 0.9989, 0.5083], ["Ga", 0.1669, 0.1679, 0.5096], ["Ga", 0.3345, 0.4999, 0.5099], ["Ga", 0.5013, 0.8318, 0.5086], ["Ga", 0.4984, 0.3328, 0.5071], ["Ga", 0.667, 0.6681, 0.5081], ["Ga", 0.8341, 0.0011, 0.5102], ["Ga", 0.6695, 0.1704, 0.5083], ["Ga", 0.8352, 0.5013, 0.5069], ["Ga", 0.9983, 0.8319, 0.5097], ["Ga", 0.999, 0.3319, 0.5097], ["N", 0.0, 0.5, 0.4959], ["N", 0.1667, 0.8333, 0.4959], ["N", 0.0, 0.0, 0.4959], ["N", 0.1667, 0.3333, 0.4959], ["N", 0.3333, 0.6667, 0.4959], ["N", 0.3333, 0.1667, 0.4959], ["N", 0.5, 0.5, 0.4959], ["N", 0.6667, 0.8333, 0.4959], ["N", 0.5, 0.0, 0.4959], ["N", 0.6667, 0.3333, 0.4959], ["N", 0.8333, 0.6667, 0.4959], ["N", 0.8333, 0.1667, 0.4959], ["Ga", 0.0, 0.5, 0.4568], ["Ga", 0.1667, 0.8333, 0.4568], ["Ga", 0.0, 0.0, 0.4568], ["Ga", 0.1667, 0.3333, 0.4568], ["Ga", 0.3333, 0.6667, 0.4568], ["Ga", 0.3333, 0.1667, 0.4568], ["Ga", 0.5, 0.5, 0.4568], ["Ga", 0.6667, 0.8333, 0.4568], ["Ga", 0.5, 0.0, 0.4568], ["Ga", 0.6667, 0.3333, 0.4568], ["Ga", 0.8333, 0.6667, 0.4568], ["Ga", 0.8333, 0.1667, 0.4568], ["N", 0.1667, 0.6667, 0.444], ["N", 0.3333, 1.0, 0.444], ["N", 0.1667, 0.1667, 0.444], ["N", 0.3333, 0.5, 0.444], ["N", 0.5, 0.8333, 0.444], ["N", 0.5, 0.3333, 0.444], ["N", 0.6667, 0.6667, 0.444], ["N", 0.8333, 1.0, 0.444], ["N", 0.6667, 0.1667, 0.444], ["N", 0.8333, 0.5, 0.444], ["N", 0.0, 0.8333, 0.444], ["N", 1.0, 0.3333, 0.444], ["Ga", 0.1667, 0.6667, 0.4049], ["Ga", 0.3333, 1.0, 0.4049], ["Ga", 0.1667, 0.1667, 0.4049], ["Ga", 0.3333, 0.5, 0.4049], ["Ga", 0.5, 0.8333, 0.4049], ["Ga", 0.5, 0.3333, 0.4049], ["Ga", 0.6667, 0.6667, 0.4049], ["Ga", 0.8333, 1.0, 0.4049], ["Ga", 0.6667, 0.1667, 0.4049], ["Ga", 0.8333, 0.5, 0.4049], ["Ga", 0.0, 0.8333, 0.4049], ["Ga", 1.0, 0.3333, 0.4049], ["N", 0.0, 0.5, 0.3921], ["N", 0.1667, 0.8333, 0.3921], ["N", 0.0, 0.0, 0.3921], ["N", 0.1667, 0.3333, 0.3921], ["N", 0.3333, 0.6667, 0.3921], ["N", 0.3333, 0.1667, 0.3921], ["N", 0.5, 0.5, 0.3921], ["N", 0.6667, 0.8333, 0.3921], ["N", 0.5, 0.0, 0.3921], ["N", 0.6667, 0.3333, 0.3921], ["N", 0.8333, 0.6667, 0.3921], ["N", 0.8333, 0.1667, 0.3921], ["Ga", 0.0, 0.5, 0.353], ["Ga", 0.1667, 0.8333, 0.353], ["Ga", 0.0, 0.0, 0.353], ["Ga", 0.1667, 0.3333, 0.353], ["Ga", 0.3333, 0.6667, 0.353], ["Ga", 0.3333, 0.1667, 0.353], ["Ga", 0.5, 0.5, 0.353], ["Ga", 0.6667, 0.8333, 0.353], ["Ga", 0.5, 0.0, 0.353], ["Ga", 0.6667, 0.3333, 0.353], ["Ga", 0.8333, 0.6667, 0.353], ["Ga", 0.8333, 0.1667, 0.353], ["N", 0.1667, 0.6667, 0.3402], ["N", 0.3333, 1.0, 0.3402], ["N", 0.1667, 0.1667, 0.3402], ["N", 0.3333, 0.5, 0.3402], ["N", 0.5, 0.8333, 0.3402], ["N", 0.5, 0.3333, 0.3402], ["N", 0.6667, 0.6667, 0.3402], ["N", 0.8333, 1.0, 0.3402], ["N", 0.6667, 0.1667, 0.3402], ["N", 0.8333, 0.5, 0.3402], ["N", 0.0, 0.8333, 0.3402], ["N", 1.0, 0.3333, 0.3402], ["H", 0.3333, 1.0, 0.3199], ["H", 0.1667, 0.1667, 0.3199], ["H", 0.3333, 0.5, 0.3199], ["H", 0.5, 0.8333, 0.3199], ["H", 0.6667, 0.6667, 0.3199], ["H", 0.6667, 0.1667, 0.3199], ["H", 0.8333, 0.5, 0.3199], ["H", 0.0, 0.8333, 0.3199], ["H", 1.0, 0.3333, 0.3199], ["Ga", 0.9744, 0.484, 0.0007], ["Ga", 0.1689, 0.826, 0.9989], ["Ga", 0.9902, 0.9782, 0.9994], ["Ga", 0.1599, 0.3259, 0.9999], ["Ga", 0.3261, 0.6599, 0.0012], ["Ga", 0.3464, 0.1638, 0.9942], ["Ga", 0.5089, 0.5049, 0.9959], ["Ga", 0.661, 0.8485, 0.0003], ["Ga", 0.5154, 0.0005, 0.0022], ["Ga", 0.6886, 0.3478, 0.0007], ["Ga", 0.8429, 0.6942, 0.9997], ["Ga", 0.8118, 0.1467, 0.9998], ["N", 0.1541, 0.652, 0.0119], ["N", 0.3398, 0.9956, 0.0108], ["N", 0.1671, 0.1575, 0.0089], ["N", 0.3331, 0.493, 0.0114], ["N", 0.4893, 0.8243, 0.0154], ["N", 0.508, 0.3357, 0.0099], ["N", 0.6658, 0.6772, 0.0113], ["N", 0.8375, 0.9985, 0.0139], ["N", 0.6683, 0.1744, 0.0148], ["N", 0.834, 0.5205, 0.0152], ["N", 0.0152, 0.8356, 0.0158], ["N", 0.9872, 0.3218, 0.0117], ["Ga", 0.1644, 0.6652, 0.0513], ["Ga", 0.3335, 0.9995, 0.0506], ["Ga", 0.1669, 0.1639, 0.05], ["Ga", 0.3344, 0.4992, 0.0509], ["Ga", 0.4989, 0.8319, 0.0532], ["Ga", 0.5008, 0.3336, 0.0501], ["Ga", 0.6662, 0.6676, 0.0508], ["Ga", 0.8346, 0.0, 0.0524], ["Ga", 0.6671, 0.1681, 0.053], ["Ga", 0.8336, 0.5034, 0.0529], ["Ga", 0.0017, 0.833, 0.0531], ["Ga", 0.9981, 0.3315, 0.0514], ["N", 0.0, 0.5, 0.0647], ["N", 0.1667, 0.8333, 0.0647], ["N", 0.0, 0.0, 0.0647], ["N", 0.1667, 0.3333, 0.0647], ["N", 0.3333, 0.6667, 0.0647], ["N", 0.3333, 0.1667, 0.0647], ["N", 0.5, 0.5, 0.0647], ["N", 0.6667, 0.8333, 0.0647], ["N", 0.5, 0.0, 0.0647], ["N", 0.6667, 0.3333, 0.0647], ["N", 0.8333, 0.6667, 0.0647], ["N", 0.8333, 0.1667, 0.0647], ["Ga", 0.0, 0.5, 0.1038], ["Ga", 0.1667, 0.8333, 0.1038], ["Ga", 0.0, 0.0, 0.1038], ["Ga", 0.1667, 0.3333, 0.1038], ["Ga", 0.3333, 0.6667, 0.1038], ["Ga", 0.3333, 0.1667, 0.1038], ["Ga", 0.5, 0.5, 0.1038], ["Ga", 0.6667, 0.8333, 0.1038], ["Ga", 0.5, 0.0, 0.1038], ["Ga", 0.6667, 0.3333, 0.1038], ["Ga", 0.8333, 0.6667, 0.1038], ["Ga", 0.8333, 0.1667, 0.1038], ["N", 0.1667, 0.6667, 0.1166], ["N", 0.3333, 1.0, 0.1166], ["N", 0.1667, 0.1667, 0.1166], ["N", 0.3333, 0.5, 0.1166], ["N", 0.5, 0.8333, 0.1166], ["N", 0.5, 0.3333, 0.1166], ["N", 0.6667, 0.6667, 0.1166], ["N", 0.8333, 1.0, 0.1166], ["N", 0.6667, 0.1667, 0.1166], ["N", 0.8333, 0.5, 0.1166], ["N", 0.0, 0.8333, 0.1166], ["N", 1.0, 0.3333, 0.1166], ["Ga", 0.1667, 0.6667, 0.1557], ["Ga", 0.3333, 1.0, 0.1557], ["Ga", 0.1667, 0.1667, 0.1557], ["Ga", 0.3333, 0.5, 0.1557], ["Ga", 0.5, 0.8333, 0.1557], ["Ga", 0.5, 0.3333, 0.1557], ["Ga", 0.6667, 0.6667, 0.1557], ["Ga", 0.8333, 1.0, 0.1557], ["Ga", 0.6667, 0.1667, 0.1557], ["Ga", 0.8333, 0.5, 0.1557], ["Ga", 0.0, 0.8333, 0.1557], ["Ga", 1.0, 0.3333, 0.1557], ["N", 0.0, 0.5, 0.1685], ["N", 0.1667, 0.8333, 0.1685], ["N", 0.0, 0.0, 0.1685], ["N", 0.1667, 0.3333, 0.1685], ["N", 0.3333, 0.6667, 0.1685], ["N", 0.3333, 0.1667, 0.1685], ["N", 0.5, 0.5, 0.1685], ["N", 0.6667, 0.8333, 0.1685], ["N", 0.5, 0.0, 0.1685], ["N", 0.6667, 0.3333, 0.1685], ["N", 0.8333, 0.6667, 0.1685], ["N", 0.8333, 0.1667, 0.1685], ["Ga", 0.0, 0.5, 0.2076], ["Ga", 0.1667, 0.8333, 0.2076], ["Ga", 0.0, 0.0, 0.2076], ["Ga", 0.1667, 0.3333, 0.2076], ["Ga", 0.3333, 0.6667, 0.2076], ["Ga", 0.3333, 0.1667, 0.2076], ["Ga", 0.5, 0.5, 0.2076], ["Ga", 0.6667, 0.8333, 0.2076], ["Ga", 0.5, 0.0, 0.2076], ["Ga", 0.6667, 0.3333, 0.2076], ["Ga", 0.8333, 0.6667, 0.2076], ["Ga", 0.8333, 0.1667, 0.2076], ["N", 0.1667, 0.6667, 0.2204], ["N", 0.3333, 1.0, 0.2204], ["N", 0.1667, 0.1667, 0.2204], ["N", 0.3333, 0.5, 0.2204], ["N", 0.5, 0.8333, 0.2204], ["N", 0.5, 0.3333, 0.2204], ["N", 0.6667, 0.6667, 0.2204], ["N", 0.8333, 1.0, 0.2204], ["N", 0.6667, 0.1667, 0.2204], ["N", 0.8333, 0.5, 0.2204], ["N", 0.0, 0.8333, 0.2204], ["N", 1.0, 0.3333, 0.2204], ["H", 0.3333, 1.0, 0.2407], ["H", 0.1667, 0.1667, 0.2407], ["H", 0.3333, 0.5, 0.2407], ["H", 0.5, 0.8333, 0.2407], ["H", 0.6667, 0.6667, 0.2407], ["H", 0.6667, 0.1667, 0.2407], ["H", 0.8333, 0.5, 0.2407], ["H", 0.0, 0.8333, 0.2407], ["H", 1.0, 0.3333, 0.2407], ["O", 0.4888, 0.7395, 0.9191], ["Pr", 0.1476, 0.597, 0.6184], ["O", 0.6461, 0.7572, 0.7325], ["N", 0.4456, 0.567, 0.8587], ["O", 0.8906, 0.781, 0.767], ["O", 0.7325, 0.7921, 0.8885], ["Pr", 0.645, 0.5475, 0.8753], ["Pr", 0.3323, 0.8758, 0.8072], ["La", 0.1054, 0.8685, 0.7429], ["O", 0.1684, 0.3641, 0.5993], ["Pr", 0.8576, 0.7756, 0.8134], ["Pr", 0.7582, 0.801, 0.687], ["Pr", 0.5356, 0.811, 0.8745], ["O", 0.3396, 0.8457, 0.856], ["O", 0.3615, 0.3025, 0.6995], ["N", 0.6735, 0.8381, 0.8273], ["O", 0.0069, 0.8807, 0.8511], ["N", 0.7234, 0.0587, 0.7702], ["O", 0.1446, 0.1116, 0.7482], ["O", 0.938, 0.4667, 0.5966], ["O", 0.9593, 0.0461, 0.9226], ["La", 0.1173, 0.1458, 0.6997], ["O", 0.446, 0.4317, 0.7522], ["Pr", 0.7079, 0.5743, 0.7497], ["N", 0.5402, 0.5223, 0.9576], ["O", 0.1949, 0.917, 0.9007], ["N", 0.5197, 0.0958, 0.6536], ["Pr", 0.3397, 0.5158, 0.9395], ["Pr", 0.6669, 0.6334, 0.6218], ["Pr", 0.1978, 0.315, 0.7697], ["Pr", 0.7236, 0.1359, 0.6806], ["N", 0.7527, 0.4661, 0.8401], ["Pr", 0.4827, 0.6281, 0.8111], ["N", 0.8192, 0.4011, 0.9681], ["O", 0.9416, 0.4353, 0.9114], ["O", 0.0438, 0.0143, 0.5978], ["N", 0.6492, 0.9888, 0.973], ["Pr", 0.4041, 0.0762, 0.8791], ["Pr", 0.7939, 0.0682, 0.8156], ["La", 0.8625, 0.9688, 0.7511], ["La", 0.4216, 0.1793, 0.7394], ["N", 0.7528, 0.1367, 0.6013], ["N", 0.671, 0.4931, 0.5858], ["O", 0.1697, 0.3737, 0.9073], ["N", 0.689, 0.9334, 0.6585], ["O", 0.1421, 0.3386, 0.9635], ["O", 0.7752, 0.5938, 0.9179], ["Pr", 0.4264, 0.5348, 0.7147], ["Pr", 0.5405, 0.3218, 0.6742], ["O", 0.7946, 0.3737, 0.6622], ["O", 0.1985, 0.4205, 0.7281], ["La", 0.721, 0.7637, 0.9366], ["O", 0.5739, 0.3165, 0.8931], ["O", 0.3797, 0.1798, 0.5962], ["O", 0.4864, 0.4281, 0.6421], ["Pr", 0.9556, 0.6013, 0.9414], ["Pr", 0.1422, 0.9934, 0.9405], ["La", 0.3509, 0.8958, 0.6839], ["Pr", 0.4441, 0.8981, 0.9422], ["O", 0.0939, 0.1088, 0.6526], ["O", 0.2559, 0.0067, 0.7056], ["O", 0.3623, 0.7306, 0.7153], ["O", 0.8509, 0.1636, 0.8606], ["Pr", 0.7186, 0.3147, 0.6171], ["N", 0.3402, 0.9699, 0.7626], ["Pr", 0.1688, 0.591, 0.7476], ["Pr", 0.56, 0.3432, 0.8087], ["O", 0.1641, 0.8129, 0.961], ["O", 0.9896, 0.6192, 0.7282], ["N", 0.0232, 0.3945, 0.7768], ["N", 0.3727, 0.1498, 0.9563], ["O", 0.5406, 0.0127, 0.9003], ["Pr", 0.9712, 0.2586, 0.9338], ["O", 0.6478, 0.5801, 0.7961], ["O", 0.1435, 0.7889, 0.5983], ["O", 0.045, 0.4991, 0.8535], ["La", 0.2711, 0.2617, 0.6215], ["N", 0.864, 0.7372, 0.6505], ["Pr", 0.1852, 0.0898, 0.8238], ["La", 0.9276, 0.6012, 0.681], ["O", 0.8859, 0.133, 0.715], ["O", 0.4099, 0.1122, 0.8296], ["La", 0.0933, 0.8887, 0.6337], ["O", 0.3316, 0.6814, 0.9647], ["La", 0.8164, 0.2663, 0.7488], ["Pr", 0.8741, 0.0291, 0.6225], ["O", 0.3271, 0.3274, 0.8082], ["O", 0.1684, 0.1768, 0.862], ["La", 0.9343, 0.0067, 0.8778], ["O", 0.957, 0.9023, 0.7106], ["N", 0.1512, 0.7262, 0.6575], ["O", 0.971, 0.0337, 0.8009], ["O", 0.362, 0.7044, 0.5989], ["La", 0.5376, 0.9209, 0.6212], ["Pr", 0.9637, 0.5075, 0.8123], ["Pr", 0.5876, 0.3488, 0.9411], ["O", 0.5757, 0.1078, 0.7176], ["La", 0.2033, 0.402, 0.8638], ["O", 0.6643, 0.3473, 0.7665], ["Pr", 0.1055, 0.7431, 0.8642], ["Pr", 0.5091, 0.8968, 0.7481], ["N", 0.0944, 0.7503, 0.813], ["Pr", 0.8077, 0.3381, 0.875], ["N", 0.6855, 0.8302, 0.6008], ["O", 0.3664, 0.711, 0.7806], ["O", 0.6715, 0.542, 0.7004], ["N", 0.9046, 0.8349, 0.9683]]}, "definitions": "The barrier for holes is the channel's valence edge less the insulator's, and that for electrons is the insulator's conduction edge less the channel's. By our own rule, the glass's valence edge passes over one filled level for every 20 anions, which in oxides usually puts it 0.2 to 0.7 eV under the highest, and with nitrogen can put it further. Its conduction edge passes over up to as many empty levels that are spread over fewer than ten atoms.", "run_times": ["r²SCAN and HSE06 on the channel's crystal in our DFT code (4 atoms): 11 s on 16 vCPUs (Intel Xeon).", "melt, quench and vibrations of the glass with PET-MAD, 6 runs (92 atoms): 854 to 1,510 s each on 4 vCPUs (AMD EPYC, Intel Xeon).", "r²SCAN relaxation of the glass in our DFT code, 6 runs (92 atoms): 516 to 866 s each on 16 vCPUs (AMD EPYC, Intel Xeon).", "levels of the glass in our DFT code, once with HSE06 and twice with dielectric-dependent PBE0, 6 runs (92 atoms): 494 to 630 s each on 16 vCPUs (Intel Xeon).", "melt and quench of the insulator on the channel with PET-MAD, 10 runs (275 atoms): 688 to 1,567 s each on 16 vCPUs (AMD EPYC, Intel Xeon).", "r²SCAN relaxation of the stack in our DFT code, 10 runs (365 atoms): 787 to 1,278 s each on 16 vCPUs (AMD EPYC, Intel Xeon)."]}